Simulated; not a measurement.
{"formula": "Ba6Au2O", "space_group": "P2_1/c", "property": "electric field gradients and quadrupole couplings", "method": {"name": "r²SCAN", "program": "dft", "known_error": "In our tests on 74 crystals, 83 quadrupole couplings of various elements lay typically 10% from the measured ones, and within 25% four times in five, though small ones can be far off."}, "notes": ["The gradients are for atoms at rest. Vzz is the tensor's principal value of largest size. A coupling is the size of eQVzz/h, for the isotope's tabulated quadrupole moment Q (Stone, IAEA, INDC(NDS)-0833, 2021). A site's number counts its element's sites in the structure's order. The gradients are calculated with harder PAW data than usual, which can change the gradients at elements other than Au by about a tenth.", "Spin–orbit coupling is left out, which can move the gradients at and beside Au. In our tests it moved some heavy elements' by next to nothing, and Bi's in Bi₂Se₃ by over half."], "caution": "Some of these results are doubtful; see the notes after them.", "values": {"sites": {"Ba1": {"Vzz_1e21_V_per_m2": -8.56, "asymmetry": 0.79, "isotope": "137Ba", "quadrupole_coupling_size_MHz": 48.8, "highest_NQR_line_MHz": 26.8}, "Ba2": {"Vzz_1e21_V_per_m2": 9.51, "asymmetry": 0.86, "isotope": "137Ba", "quadrupole_coupling_size_MHz": 54.3, "highest_NQR_line_MHz": 30.3}, "Ba3": {"Vzz_1e21_V_per_m2": -9.06, "asymmetry": 0.55, "isotope": "137Ba", "quadrupole_coupling_size_MHz": 51.7, "highest_NQR_line_MHz": 27.1}, "O": {"Vzz_1e21_V_per_m2": 1.17, "asymmetry": 0.64, "isotope": "17O", "quadrupole_coupling_size_MHz": 0.727, "highest_NQR_line_MHz": 0.204}}}, "structure": {"cell": {"a": 7.587, "b": 8.41, "c": 13.212, "beta": 124.09}, "sites": [["Ba", "4e", 0.1104, 0.0348, 0.2336], ["Ba", "4e", 0.2196, 0.6973, 0.062], ["Ba", "4e", 0.3634, 0.1622, 0.0608], ["Au", "4e", 0.2946, 0.108, 0.7481], ["O", "2a", 0, 0, 0]], "relaxed_in": "r²SCAN", "starting_structure": "a calculated one from the Alexandria database"}, "ground_state": {"method": "r²SCAN", "program": "dft", "energy_above_hull_meV_per_atom": 43, "magnetic_order": "none"}, "notes_on_the_results": {"notes": ["By Löwdin's projections, Au's d orbitals hold 9.68 electrons, and dxy + dx²−y² − (dxz + dyz)/2 − dz² is +0.01, with z along the axis of Vzz. These counts move charge from anions to cations, so they compare only between sites with like neighbours, and to about 0.03 electron. A positive imbalance makes Vzz more positive, but uneven p orbitals, which aren't counted, often outweigh it.", "At Ba1, Ba2, Ba3 and O, a coarser mesh of k-points may change the gradient by up to a quarter, or by 0.04 × 10²¹ V/m² where it is small.", "Where the asymmetry is near 1, Vzz's sign and axis say little."]}, "run_times": {"this_property": ["r²SCAN single point with electric field gradients, 2 runs (18 atoms, 800 eV cutoff): 89 s (140 k-points) and 3.3 min (280 k-points) on 16 vCPUs (Intel Xeon).", "r²SCAN single point (18 atoms, 140 k-points): 33 s on 16 vCPUs (Intel Xeon).", "Together these used 86 vCPU-minutes."]}}